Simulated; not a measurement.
{"material": "amorphous In₅₂Ga₃₄W₁₄ oxide", "family": "amorphous oxide semiconductors", "design": {"base": "In", "second": "Ga", "second_percent": 34, "third": "W", "third_percent": 14, "fourth": null, "fourth_percent": 0}, "nominal_atomic_percent": {"Ga": 12.55, "In": 19.19, "O": 63.1, "W": 5.17}, "method": "One cell of this glass, which learned potentials quenched from the melt and DFT then relaxed. One cell's values scatter about the glass's. Springs kept the hot anions from pairing. So fast a quench leaves more disorder than a real glass has, and the composition may really crystallise or unmix. VASP then calculated the cells in r²SCAN+rVV10 at one k-point, without spin. A cell counts as relaxed if no force is over 0.15 eV/Å. A learned potential proposes how the ions follow a strain or a field, and directions in which it slides are pinned. That can leave one cell's modulus a fifth too high. The moduli are Voigt's averages, an upper bound. Neighbours are counted within 1.32 times the cation's usual distance to its three nearest anions, and their means are over the cations. The mean bond length averages each kind of bond's median. The formation energy is from the elements' crystals and molecules, whose runs had their own cutoff and k-meshes, with no correction. The electrons' responses are plain r²SCAN's. The spectrum is of independent electrons on a finer mesh, with the empty bands raised by HSE06's shift. Tauc's line is fitted where α is 30,000 to 200,000 per cm, and no gap is given where it ends well below the cells' lowest transitions. The index is at 633 nm, from ε∞ in a finite field, with that spectrum's dispersion.", "check_against_measurements": {"summary": "Against measurements on dense films and bulk glasses of oxides and oxynitrides, this method's mean error, and its root-mean-square error in a change, were: density 1% low and 5% (45 cases); Young's modulus 18% low and 21% (29 cases); index 1% high and 3% (34 cases); dielectric constant κ 3% low and 37% (76 cases); Tauc gap 13% low and 23% (31 cases, and 1 with no value). Over amorphous materials of all sorts, they were 1% high and 2% for 50 bond lengths, and 1% high and 13% for 53 coordination numbers. No formation energy or thermal conductivity was compared.", "properties": {"density": {"bar": "met", "least_change_taken_as_resolved": "12%"}, "Young's modulus": {"bar": "missed, with an error in a change of 21% (23% among films), against a bar of 11% and 64% for predicting no change", "least_change_taken_as_resolved": "26%"}, "refractive index": {"bar": "missed, with an error in a change of 4.1% among films, against a bar of 3.5% and 19% for predicting no change", "least_change_taken_as_resolved": "7%"}, "dielectric constant κ": {"bar": "missed, with an error in a change of 37% (45% among films), against a bar of 15% and 90% for predicting no change", "least_change_taken_as_resolved": "57%"}, "mean bond length": {"bar": "missed, with an error in a change of 2.7% among films, against a bar of 2% and 22% for predicting no change", "least_change_taken_as_resolved": "4%"}, "mean coordination number": {"bar": "missed, with an error in a change of 13% (15% among films), against a bar of 10% and 69% for predicting no change", "least_change_taken_as_resolved": "17%"}}}, "atoms_in_the_cell": {"Ga": 12, "In": 20, "O": 66, "W": 6}, "density_g_per_cm3": 6.586, "youngs_modulus_gpa": 97.595, "mean_coordination": 5.526, "mean_bond_length_angstrom": 2.049, "formation_energy_ev_per_atom": -1.959, "bulk_modulus_gpa": 92.78, "shear_modulus_gpa": 36.837, "failures": [], "structure_from_the_learned_potential": {"cubic_cell_side_angstrom": 11.039, "positions_angstrom": {"Ga": [[4.566, 1.841, 10.303], [0.76, 0.69, 2.912], [9.597, 10.617, 7.734], [2.456, 9.126, 3.385], [4.699, 3.418, 5.048], [3.422, 0.549, 4.858], [1.041, 4.986, 8.544], [0.06, 1.061, 5.721], [8.888, 3.954, 5.132], [5.451, 7.883, 0.885], [0.512, 8.359, 1.555], [9.776, 6.597, 3.077]], "In": [[3.714, 4.963, 10.465], [5.519, 0.095, 7.843], [0.08, 8.517, 5.348], [3.565, 5.377, 6.799], [5.687, 7.253, 9.018], [3.497, 8.928, 6.8], [2.69, 2.135, 7.551], [8.67, 5.573, 8.466], [3.325, 5.976, 2.888], [5.625, 9.07, 3.875], [8.593, 9.458, 2.612], [6.211, 11.018, 0.786], [7.819, 0.802, 5.405], [8.962, 1.927, 2.491], [6.673, 5.865, 3.183], [9.876, 11.03, 10.851], [3.856, 2.842, 2.314], [9.802, 2.429, 8.449], [6.456, 3.354, 7.822], [8.807, 7.307, 0.269]], "O": [[4.508, 1.844, 4.117], [6.43, 5.361, 1.074], [5.596, 9.417, 6.173], [5.387, 3.583, 10.494], [10.338, 8.462, 3.421], [3.923, 10.201, 3.683], [0.72, 1.919, 7.293], [9.701, 7.293, 9.322], [8.939, 0.609, 9.14], [4.521, 2.096, 8.423], [7.863, 3.123, 9.377], [1.452, 8.759, 10.799], [7.988, 2.562, 4.231], [9.39, 1.369, 6.627], [1.993, 1.793, 1.937], [0.159, 6.139, 4.33], [2.138, 8.811, 5.184], [1.218, 6.481, 9.61], [8.31, 4.235, 6.84], [1.28, 5.265, 6.738], [2.822, 4.431, 8.652], [5.025, 7.264, 2.624], [10.418, 4.365, 8.693], [6.583, 5.292, 9.056], [2.816, 5.982, 4.899], [10.711, 1.323, 1.352], [6.376, 1.553, 6.636], [6.58, 7.425, 4.853], [1.929, 4.031, 3.475], [4.277, 6.966, 10.589], [7.337, 7.373, 7.637], [3.55, 0.157, 6.666], [5.91, 0.539, 9.891], [4.218, 9.362, 0.531], [0.242, 1.625, 9.986], [4.568, 9.377, 8.849], [5.419, 4.405, 6.385], [1.219, 10.034, 2.352], [8.617, 5.299, 10.677], [2.795, 2.681, 10.586], [10.797, 10.312, 6.345], [2.953, 3.42, 5.865], [10.759, 3.598, 5.111], [0.522, 3.976, 0.483], [9.866, 9.205, 0.822], [8.224, 0.244, 1.452], [2.136, 7.638, 2.386], [7.84, 3.026, 1.104], [3.34, 4.623, 1.365], [7.893, 10.041, 7.107], [1.631, 0.86, 4.599], [4.308, 7.12, 7.445], [2.166, 8.84, 8.477], [8.618, 5.249, 3.824], [6.852, 7.979, 10.676], [6.418, 9.359, 1.956], [2.839, 0.129, 10.041], [0.264, 7.644, 7.272], [9.075, 7.95, 5.739], [10.594, 6.73, 1.396], [7.567, 10.015, 4.414], [10.649, 9.73, 9.146], [8.117, 7.324, 2.344], [5.033, 4.465, 3.53], [10.198, 0.865, 3.924], [4.825, 1.477, 1.105]], "W": [[0.397, 8.022, 8.976], [1.156, 2.405, 0.319], [3.105, 9.464, 10.127], [7.444, 8.42, 6.197], [7.174, 4.173, 10.943], [1.17, 4.755, 4.917]]}}, "structure_relaxed_by_dft": {"cubic_cell_side_angstrom": 11.009, "positions_angstrom": {"Ga": [[4.559, 1.837, 10.283], [0.737, 0.69, 2.895], [9.572, 10.59, 7.729], [2.458, 9.106, 3.354], [4.725, 3.386, 5.037], [3.401, 0.56, 4.858], [1.022, 4.981, 8.514], [0.037, 1.101, 5.701], [8.872, 3.913, 5.129], [5.454, 7.834, 0.886], [0.513, 8.33, 1.541], [9.766, 6.548, 3.049]], "In": [[3.684, 4.98, 10.422], [5.531, 0.086, 7.826], [0.089, 8.511, 5.34], [3.547, 5.342, 6.773], [5.66, 7.261, 8.975], [3.485, 8.913, 6.779], [2.672, 2.115, 7.575], [8.622, 5.591, 8.439], [3.313, 5.953, 2.868], [5.609, 9.036, 3.86], [8.593, 9.439, 2.622], [6.192, 10.962, 0.783], [7.798, 0.781, 5.388], [8.916, 1.943, 2.494], [6.661, 5.842, 3.172], [9.838, 0.013, 10.835], [3.851, 2.83, 2.31], [9.755, 2.443, 8.438], [6.42, 3.342, 7.807], [8.778, 7.311, 0.261]], "O": [[4.521, 1.818, 4.101], [6.376, 5.449, 1.038], [5.584, 9.382, 6.159], [5.349, 3.59, 10.503], [10.334, 8.415, 3.409], [3.918, 10.181, 3.683], [0.704, 1.921, 7.301], [9.687, 7.303, 9.282], [8.892, 0.618, 9.126], [4.528, 2.106, 8.402], [7.812, 3.12, 9.383], [1.464, 8.742, 10.771], [7.926, 2.547, 4.228], [9.344, 1.393, 6.614], [2.003, 1.766, 1.907], [0.168, 6.028, 4.267], [2.143, 8.767, 5.16], [1.25, 6.468, 9.589], [8.294, 4.222, 6.836], [1.231, 5.209, 6.694], [2.807, 4.414, 8.612], [4.999, 7.252, 2.638], [10.363, 4.377, 8.69], [6.523, 5.284, 9.042], [2.808, 5.91, 4.873], [10.668, 1.371, 1.364], [6.346, 1.553, 6.6], [6.562, 7.376, 4.846], [1.972, 3.928, 3.46], [4.247, 6.985, 10.557], [7.33, 7.351, 7.623], [3.532, 0.159, 6.671], [5.915, 0.534, 9.864], [4.225, 9.359, 0.549], [0.216, 1.643, 9.973], [4.581, 9.345, 8.833], [5.419, 4.413, 6.364], [1.215, 10.013, 2.323], [8.582, 5.315, 10.632], [2.785, 2.685, 10.533], [10.764, 10.304, 6.322], [2.959, 3.372, 5.861], [10.736, 3.478, 5.06], [0.529, 4.009, 0.502], [9.84, 9.195, 0.82], [8.196, 0.261, 1.457], [2.132, 7.608, 2.363], [7.803, 3.094, 1.152], [3.324, 4.608, 1.347], [7.865, 10.016, 7.096], [1.605, 0.879, 4.582], [4.26, 7.093, 7.425], [2.175, 8.852, 8.457], [8.605, 5.199, 3.803], [6.84, 7.995, 10.621], [6.431, 9.319, 1.961], [2.863, 0.156, 10.005], [0.308, 7.62, 7.252], [9.07, 7.904, 5.723], [10.572, 6.696, 1.354], [7.564, 9.942, 4.431], [10.647, 9.727, 9.131], [8.102, 7.298, 2.346], [5.041, 4.441, 3.508], [10.118, 0.805, 3.91], [4.812, 1.452, 1.111]], "W": [[0.415, 8.012, 8.964], [1.151, 2.428, 0.323], [3.119, 9.45, 10.107], [7.433, 8.393, 6.163], [7.129, 4.198, 10.917], [1.184, 4.664, 4.887]]}}, "run_times": ["melt and quench on the learned potential PET-MAD-S 1.6 (with VASP's single points, to correct its pressure), 6 runs (100 to 104 atoms): 2,453 to 3,916 s each on 16 vCPUs (AMD EPYC, Intel Xeon).", "r²SCAN+rVV10 relaxation in VASP, 6 runs (100 to 104 atoms): 3,788 to 7,017 s each on 16 vCPUs (AMD EPYC, Intel Xeon).", "r²SCAN response to a field in VASP, 4 runs (100 atoms): 2,588 to 3,911 s each on 16 vCPUs (AMD EPYC, Intel Xeon).", "r²SCAN+rVV10 force constants in VASP, 4 runs (100 atoms): 1,535 to 2,399 s each on 16 vCPUs (AMD EPYC, Intel Xeon).", "r²SCAN+rVV10 elastic constants in VASP, 6 runs (100 to 104 atoms): 2,238 to 4,513 s each on 16 vCPUs (AMD EPYC, Intel Xeon).", "HSE06 levels in VASP, 4 runs (100 atoms): 287 to 447 s each on 16 vCPUs (AMD EPYC, Intel Xeon).", "r²SCAN optical spectrum in VASP, 4 runs (100 atoms): 1,319 to 2,654 s each on 16 vCPUs (AMD EPYC, Intel Xeon)."]}